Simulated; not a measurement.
{"formula": "Y5Cu4In", "space_group": "P4/mmm", "property": "optical response and colour of a metal", "method": {"name": "r²SCAN", "program": "dft", "known_error": "In our tests on 21 metals, its reflectance near 633 nm missed the measured one by 4 percentage points in the median, but by 19 to 28 in copper, TiN and AuAl₂, and in an earlier test by 38 in VN."}, "notes": ["The spectrum is that of independent particles, without local fields or spin–orbit coupling. The free electrons' damping isn't calculated, but taken as 0.1 eV. The transitions between bands are smeared by 0.1 eV, and their lifetimes, which would smooth peaks and dips, are left out.", "A reflectance is a flat surface's at normal incidence, and the colour is that of its mirror reflection in daylight. They and ε are means over polarisations. The film is free-standing and has that mean ε, and the sunlight is AM1.5G. The sphere is far smaller than the wavelength, and a value for a range is a mean over photon energy.", "r²SCAN puts the filled d bands of Cu too high, so any transitions from them begin too low, in a true metal by some tenths of an eV.", "The lowest plasmon is taken as the first energy at which ε₁ rises through zero with an ε₂ under 2, or under 5 if that zero is sharp. The strongest peak of energy loss can lie far higher. Over 8 eV ε₁ often grazes zero, so the plasmon can be many eV wide, and another zero could have counted. Its energy hasn't been tested against measurement."], "structure": {"cell": {"a": 3.484, "c": 18.064}, "sites": [["Y", "1a", 0, 0, 0], ["Y", "2g", 0, 0, 0.191], ["Y", "2g", 0, 0, 0.3811], ["Cu", "2h", 0.5, 0.5, 0.0953], ["Cu", "2h", 0.5, 0.5, 0.2868], ["In", "1d", 0.5, 0.5, 0.5]], "relaxed_in": "r²SCAN", "starting_structure": "a calculated one from the Alexandria database"}, "values": {"unscreened_plasma_energy_of_free_electrons_eV": 4.21, "least_unscreened_plasma_energy_over_polarisations_eV": 3.68, "polarisation_of_plasmon_and_onset": "across c", "lowest_plasmon_eV": 12.12, "interband_onset_eV": null, "reflectance_percent": {"450 nm": 42, "550 nm": 42, "633 nm": 46, "650 nm": 47}, "permittivity_at_633_nm": {"ε1": -1.1, "ε2": 11}, "interband_ε2": {"0.5 eV": 61, "0.75 eV": 40, "1 eV": 21, "1.25 eV": 15, "1.5 eV": 12, "2 eV": 11, "3 eV": 11, "5 eV": 7.7}, "plasmonic_quality_−ε1/ε2_at_633_nm": 0.1, "colour_CIELAB": {"L*": 72, "a*": 3, "b*": 1, "C*": 3}, "sunlight_absorbed_by_an_opaque_piece_percent": 44, "daylight_through_a_10_nm_film_percent": 38, "width_of_hyperbolic_range_eV": 0.0, "absorption_of_a_small_sphere_in_water_um2_per_um3": {"400 to 700 nm": 21, "700 to 1350 nm": 8.8}, "mean_interband_ε2_from_800_to_2500_nm": 27}, "ground_state": {"method": "r²SCAN", "program": "dft", "energy_above_hull_meV_per_atom": 35, "magnetic_order": "none"}, "notes_on_the_results": {"notes": ["The free electrons' plasma energy is 4.21 eV (4.5 across c and 3.7 along c). The plasmon is given for light polarised across c, where the crystal conducts best. That polarisation's ε₁ first rises through zero at 2.13 eV, but with an ε₂ of 11 that is too damped to count as a plasmon. The lowest zero that is sharp, or has little loss, is the plasmon at 12.12 eV.", "For light polarised across c, the ε₂ of the transitions between bands is already over 1 at 0.3 eV, the lowest energy that is looked at, so no onset is given. A clear window, in which it stays under 1 just above the plasmon, is looked for only where the plasmon lies under 5 eV.", "At 633 nm, depending on the polarisation, it reflects 46% across c and 48% along c, a contrast of 2 points.", "The absorption of a small sphere of it in water has no strong, clear peak between 0.5 and 5 eV, but rises to 69 μm² per μm³ by 5 eV. The sphere's plasmon needs ε₁ near −3.5 and a small ε₂.", "From 2.48 eV to 2.94 eV, ε₁ is negative for one polarisation and positive for another, and that is the widest of several such stretches. But to count as hyperbolic it has to be larger in size than ε₂ in both, and no such range is 0.05 eV wide. Within that stretch it comes nearest at 2.80 eV, where ε is 1.5 + 11i across c and −0.37 + 10i along c."]}, "run_times": {"this_property": ["r²SCAN single point with independent-particle optics (10 atoms, 324 k-points, 162-point k-mesh for the optics, 163 bands, k·p interpolation between the k-points): 1.8 min on 4 vCPUs (AMD EPYC)."]}}